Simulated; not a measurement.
{"formula": "NaB(OH)4", "space_group": "P2_12_12_1", "property": "Pockels effect", "method": {"name": "r²SCAN perturbation theory for χ⁽²⁾, the Raman tensors, the Born charges and the vibrations at Γ, in a clamped cell at 0 K and at low optical frequency", "program": "The DFT code, with our own scripts for combining those by Veithen, Gonze and Ghosez's formula", "known_error": "In our tests on ten bulk crystals with gaps over 1.5 eV in r²SCAN, a main entry was typically 16% from the measured one and 0.6 to 1.3 times it, but three or four times off against films of AlN and GaN, and other entries were rougher."}, "notes": ["r is in Voigt's notation, with x, y and z along a, b and c. Symmetry gives the entries that aren't listed, and all change sign in the inverted crystal.", "Each largest value is over all polarisations of the light and directions of the field. The field's sense, which isn't given, is the one that makes r positive, and its parts' signs follow that.", "A field E changes the refractive index n by −n³rE/2.", "The groups that contain hydrogen are held in one orientation here. In a real crystal such groups often turn or are disordered, which can average their share of the effect away.", "The remaining notes are on the crystal's structure and ground state.", "The gap in r²SCAN is typically 20 to 30% too narrow, by our tests."], "values": {"largest_r_pm_per_V": 0.67, "largest_n3r_pm_per_V": 2.29, "largest_n3r_over_the_permittivity_along_the_field_pm_per_V": 0.38, "of_the_largest_r": {"light_polarised": "at θ = 45° from z and φ = 0° from x", "field": "along b", "electrons_part_pm_per_V": 0.09, "ions_part_pm_per_V": 0.58, "clamped_permittivity_along_the_field": 7.32, "vibrations_that_give_most": [{"frequency_cm-1": 82, "part_pm_per_V": 0.62, "kinetic_energy": "47% on O and 46% on Na"}]}, "of_the_largest_n3r_over_the_permittivity": {"light_polarised": "at θ = 49° from z and φ = 54° from x", "field": "at θ = 69° from z and φ = 23° from x", "refractive_index": 1.513, "r_pm_per_V": 0.53, "electrons_part_pm_per_V": 0.1, "ions_part_pm_per_V": 0.44, "clamped_permittivity_along_the_field": 4.85, "vibrations_that_give_most": [{"frequency_cm-1": 876, "part_pm_per_V": 0.14, "kinetic_energy": "56% on H, 24% on B and 20% on O"}, {"frequency_cm-1": 82, "part_pm_per_V": 0.13, "kinetic_energy": "47% on O and 46% on Na"}]}, "r_pm_per_V": {"r52": 0.67, "r41": 0.46, "r63": 0.38}, "electrons_parts_pm_per_V": {"r52": 0.09, "r41": 0.09, "r63": 0.09}, "ions_parts_pm_per_V": {"r52": 0.58, "r41": 0.37, "r63": 0.29}, "refractive_indices_for_light_polarised": {"along a": 1.495, "along b": 1.523, "along c": 1.512}}, "measured": ["Measured on NaBO2(H2O)2 (P-1): refractive index 1.473 (at 589 nm, middle principal value).", "Measured on NaBO2(H2O)2 (P-1): refractive index 1.439 (at 589 nm, least principal value).", "Measured on NaBO2(H2O)2 (P-1): refractive index 1.484 (at 589 nm, greatest principal value)."], "structure": {"cell": {"a": 5.328, "b": 6.484, "c": 9.432}, "sites": [["Na", "4a", 0.0433, 0.2206, 0.2286], ["H", "4a", 0.0053, 0.7311, 0.7836], ["H", "4a", 0.1578, 0.2174, 0.9377], ["H", "4a", 0.1799, 0.8985, 1.0018], ["H", "4a", 0.2166, 0.445, 0.5932], ["B", "4a", 0.0234, 0.5092, 0.9399], ["O", "4a", 0.1025, 0.7009, 0.8699], ["O", "4a", 0.1089, 0.5157, 0.0893], ["O", "4a", 0.1341, 0.3279, 0.8681], ["O", "4a", 0.2467, 0.0108, 0.0599]], "relaxed_in": "r²SCAN", "starting_structure": "a calculated one from the Open Quantum Materials Database"}, "ground_state": {"method": "r²SCAN", "program": "dft", "energy_above_hull_meV_per_atom": 0, "magnetic_order": "none"}, "notes_on_the_results": {"notes": ["The electrons' response keeps r²SCAN's own gap, which is about 6.0 eV on its k-mesh, though a mesh can miss the band edges. The cell is clamped, as above its acoustic resonances, so the part that a piezoelectric strain adds is left out.", "An assumed error of 0.06 eV/Å² in the force constants could change the largest r by about 0.14 pm/V.", "The product n³r is largest for about the same light and field as r.", "An assumed error of 0.06 eV/Å² in the force constants could change the r in the largest n³r over the permittivity by about 0.07 pm/V."]}, "run_times": {"this_property": ["r²SCAN DFPT Raman tensors and χ⁽²⁾ with their ground state (40 atoms, 18 k-points, 48-point k-mesh for the density and further k-points of its own for the field's response): 66 s on 16 vCPUs (Intel Xeon).", "r²SCAN DFPT Γ-point phonons, permittivity and Born charges with their ground state (40 atoms, 36 k-points, further k-points of its own for the field's response): 2.0 min on 16 vCPUs (Intel Xeon).", "Together these used 50 vCPU-minutes."]}}